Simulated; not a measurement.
{"formula": "Hf2Te3", "space_group": "P2_1/m", "property": "orbital make-up of the electronic states", "method": {"name": "r²SCAN+rVV10, with Löwdin's projections of the states", "program": "our DFT code", "known_error": "In our tests on 61 crystals, our DFT code and VASP agreed within 0.05 eV on a centre and 1 point on a share nine times in ten, but another choice of orbitals often changes a share by 10 to 60% of itself, and typically moves a centre by 0.1 eV, or by 0.3 for an early metal's d and 0.7 for a metal's p."}, "notes": ["Our DFT code projects the states on free atoms' orbitals, made orthogonal by Löwdin's method, and our own script averages over energy, so counts and shares are approximate.", "A shell's centre is the mean energy of the middle 80% of its filled states, over all its element's atoms, and its marks are the means around their 10% and 90% points. Its count includes its share of the bonds, so a formally empty shell has one too.", "Energies are from the Fermi level, and states are counted down to −17 eV. A shell may have gaps between its marks, so its centre is a mean and needn't be a level. Weight in a distant band can pull a mark far out, and the centre too.", "Densities of states are of both spins, and are converged to about 5%, except beside narrow peaks and in dips. Those at the Fermi level are averaged over about 0.1 eV, so beside a steep edge they take in its tail.", "The rest of the states lies in shells that aren't named, such as most elements' outer s, or in no orbital, as between the atoms. Most metals' empty p shells aren't projected on, so their neighbours' counts and shares take in part of that weight.", "These states are calculated without spin–orbit coupling, which would split Hf 5d and Te 5p."], "caution": "The crystal's structure or ground state is in some doubt; see the notes after the results.", "values": {"filled_shells": {"Hf 5d": {"electrons_per_atom": 3.1, "centre_eV": -3.01, "lower_mark_eV": null, "upper_mark_eV": -0.4}, "Te 5s": {"electrons_per_atom": 1.7, "centre_eV": -12.06, "lower_mark_eV": -13.0, "upper_mark_eV": -9.1}, "Te 5p": {"electrons_per_atom": 4.4, "centre_eV": -3.71, "lower_mark_eV": -5.7, "upper_mark_eV": -2.1}}, "states_at_the_fermi_level_per_eV_per_atom": 0.2, "mean_states_per_eV_per_atom_in_ranges_from_the_fermi_level": {"−1.5 to 0 eV": 0.29, "−0.3 to 0 eV": 0.37, "0 to 0.3 eV": 0.31, "0 to 1.5 eV": 0.62}, "shares_at_the_fermi_level_percent": {"Hf 5d": 79, "Te 5p": 14, "Te 5s": 1, "the rest": 6}, "states_at_the_fermi_level_per_eV_per_atom_of_its_element": {"Hf 5d": 0.39, "Te 5s": 0.003, "Te 5p": 0.047}}, "structure": {"cell": {"a": 7.24, "b": 3.987, "c": 9.955, "beta": 104.49}, "sites": [["Hf", "2e", 0.1348, 0.25, 0.1583], ["Hf", "2e", 0.2893, 0.25, 0.4944], ["Te", "2e", 0.53, 0.25, 0.3098], ["Te", "2e", 0.744, 0.25, 0.0068], ["Te", "2e", 0.9798, 0.25, 0.6586]], "relaxed_in": "r²SCAN+rVV10", "starting_structure": "a calculated one from the Alexandria database"}, "ground_state": {"method": "r²SCAN+rVV10", "program": "our DFT code", "energy_above_hull_meV_per_atom": 9, "magnetic_order": "none"}, "notes_on_the_results": {"notes": ["Part of Hf 5d lies far down, among the s bands, which pull its lower mark down to −8.5 eV, so that isn't given as a value.", "Within 1.5 eV of the Fermi level the density of states, per eV and atom and averaged over about 0.1 eV, is highest (0.88) at +0.50 eV. Within 1.5 eV of the Fermi level it is lowest (0.065) at −1.15 eV.", "The remaining notes are on the crystal's structure and ground state.", "The ground state's bands, in r²SCAN+rVV10, touch or overlap only slightly, and that functional can close a real gap."]}, "run_times": {"this_property": ["Our DFT code, r²SCAN+rVV10 single point with density of states (10 atoms, 180 k-points, 1,190-point k-mesh for the density of states): 55 s on 16 vCPUs (AMD EPYC)."]}}